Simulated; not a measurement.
{"formula": "Ba2CuO2I", "space_group": "P2_1/m", "property": "band gap under pressure", "method": {"name": "r²SCAN+rVV10, from cells of slightly less and more volume with the shape and atoms relaxed, at 0 K", "program": "dft", "known_error": "In our tests of r²SCAN on nine mostly stiff crystals without moments, the gap's dE/d ln V was on average 1.0 eV from the measured one and its dE/dP 7 meV per GPa, though a soft crystal's error per GPa can be many times that."}, "notes": ["The slopes leave out spin–orbit coupling, which can change them.", "The remaining notes are on the crystal's structure and ground state.", "r²SCAN binds monovalent Cu in oxides too weakly against divalent Cu and the metal, by about 0.1 eV for each Cu atom in our test against measurement. So it makes Cu₂O unstable against CuO and Cu, though the real one is stable.", "r²SCAN+rVV10 puts Cu's and Ag's filled d levels too high, so such a compound's gap is typically 0.8 to 1.5 eV too narrow, and can close."], "caution": "Some of these results are doubtful; see the notes after them.", "values": {"gap_slope_with_pressure_meV_per_GPa": -28.8, "gap_slope_with_log_volume_eV": 0.92, "least_direct_gap_slope_with_log_volume_eV": 0.96, "hydrostatic_bulk_modulus_GPa": 32.0}, "structure": {"cell": {"a": 10.955, "b": 4.388, "c": 13.924, "beta": 91.61}, "sites": [["Ba", "2e", 0.0825, 0.25, 0.4045], ["Ba", "2e", 0.202, 0.25, 0.8951], ["Ba", "2e", 0.5922, 0.25, 0.3214], ["Ba", "2e", 0.6685, 0.25, 0.8555], ["Cu", "2e", 0.1665, 0.25, 0.6538], ["Cu", "2e", 0.5668, 0.25, 0.0914], ["O", "2e", 0.0309, 0.25, 0.5811], ["O", "2e", 0.3019, 0.25, 0.7288], ["O", "2e", 0.4439, 0.25, 0.1738], ["O", "2e", 0.7109, 0.25, 0.0334], ["I", "2e", 0.0639, 0.25, 0.1428], ["I", "2e", 0.6505, 0.25, 0.5868]], "relaxed_in": "r²SCAN+rVV10", "starting_structure": "a measured one from the Crystallography Open Database"}, "ground_state": {"method": "r²SCAN+rVV10", "program": "dft", "energy_above_hull_meV_per_atom": 8, "band_gap_eV": 2.58, "band_gap_with_spin_orbit_eV": 2.56, "magnetic_order": "none"}, "notes_on_the_results": {"notes": ["With 2% less and more volume (steps of 0.02 in ln V), and the shape and atoms relaxed, the pressure changes by +0.67 and −0.61 GPa, which is a bulk modulus of 32.0 GPa. Each 1% of volume changes a by 0.43%, b by 0.15% and c by 0.42%, and the angles too.", "The r²SCAN+rVV10 gap changes by −19 meV when squeezed and by +17 meV when stretched, so dE/d ln V is 0.92 eV and dE/dP is −28.8 meV per GPa.", "The least direct gap changes by −20 meV when squeezed and by +18 meV when stretched, so its dE/d ln V is 0.96 eV and its dE/dP is −29.8 meV per GPa.", "A slope of under 1 eV in the volume is within the method's error, so even its sign is unsure."]}, "run_times": {"this_property": ["r²SCAN+rVV10 relaxation in a fixed cell, 9 runs (24 atoms, 72 k-points): from 32 s (2 steps) to 63 s (5 steps) on 16 vCPUs (AMD EPYC), summing to 7.1 min.", "r²SCAN+rVV10 single point with band energies, 3 runs (24 atoms, 16 k-points, bands at 45 k-points): 12 to 22 s each on 16 vCPUs (AMD EPYC), summing to 56 s.", "Together these used 2.1 vCPU-hours."]}}